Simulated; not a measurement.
{"formula": "MnGeN2", "space_group": "Pna2_1", "property": "spontaneous polarisation and its reversal", "method": {"name": "r²SCAN, with a search for a non-polar structure from which the Berry phase could be followed, at 0 K", "program": "The DFT code, with our own scripts for that search", "known_error": "The error of these figures isn't known, since our tests against measurement counted no such run."}, "notes": ["The search went on to far references, which take a large shear, or a shift of over 1.2 Å for some atom or 0.56 Å as a root mean square.", "Of six far references that were found, DFT was given only the two that a learned potential, PET-OMat, chose after relaxing each itself. No value here is the potential's.", "The remaining notes are on the crystal's structure and ground state.", "A real form can lie above another if it is made at high pressure or temperature. DFT can also misrank two forms, as r²SCAN puts rutile above anatase, and hcp Co above bcc.", "r²SCAN can choose the wrong magnetic order, or give one to a crystal that really has none."], "caution": "The crystal's structure or ground state is in some doubt; see the notes after the results.", "structure": {"cell": {"a": 5.451, "b": 6.61, "c": 5.256}, "sites": [["Mn", "4a", 0.0781, 0.125, 0], ["Ge", "4a", 0.0722, 0.625, 0.0008], ["N", "4a", 0.0625, 0.6048, 0.355], ["N", "4a", 0.1018, 0.1459, 0.3978]], "relaxed_in": "r²SCAN", "starting_structure": "a calculated one from the Materials Project"}, "values": {"spontaneous_polarisation_μC_per_cm2": null, "switching_barrier_upper_bound_meV_per_atom": null, "polar_well_depth_upper_bound_meV_per_atom": null, "ideal_switching_field_upper_bound_MV_per_cm": null}, "ground_state": {"method": "r²SCAN", "program": "dft", "energy_above_hull_meV_per_atom": 7, "magnetic_order": "antiferromagnetic"}, "notes_on_the_results": {"notes": ["No firm polarisation or barrier is given. The reference is a non-polar structure halfway to the reversed crystal, but it came out with no gap, or one under 0.15 eV, which in a magnet may be a failing of the calculation. Followed across the little gap that is left, its path gives a polarisation of 130 μC/cm² along +c and a barrier of 247 meV per atom, which are too unsure to be given as values. Each atom is taken straight to a nearby place of its kind in the reversed copy, so routes on which a group turns far, and most on which layers slide, aren't tried.", "Relaxed with its symmetry held, the reference has space group Pnma, and came out 247 meV per atom above the crystal.", "With its own axes and origin, it has a = 5.729 Å, b = 4.535 Å and c = 7.035 Å, with Mn at 4c (0.0756, 0.25, 0.1162), Ge at 4c (0.0706, 0.25, 0.6291), N at 4c (0.3972, 0.25, 0.6466) and N at 4c (0.4377, 0.25, 0.1069).", "Another reference, in space group I4_1/amd, lies 426 meV per atom above the crystal. It gives no polarisation, since it came out with no gap, or one under 0.15 eV, which in a magnet may be a failing of the calculation.", "The calculations for the lowest reference didn't settle, so no depth is given for the polar well.", "A far one, in space group P2/c, lies 466 meV per atom above the crystal. It gives no polarisation, since it came out with no gap, or one under 0.15 eV, which in a magnet may be a failing of the calculation.", "The remaining notes are on the crystal's structure and ground state.", "The crystal lies 7 meV per atom above another structure of this formula, one from our own calculations in space group I-42d.", "Without a U, the gap in r²SCAN of a compound with moments on an open d shell can be several times too narrow."]}, "run_times": {"this_property": ["r²SCAN relaxation, 8 runs (16 atoms, spin-polarised): from 13 s (96 k-points, 2 steps) to 34 s (216 k-points, 11 steps) on 16 vCPUs (AMD EPYC), summing to 3.1 min.", "r²SCAN single point, 4 runs (16 atoms, spin-polarised): from 9 s (200 k-points) to 24 s (252 k-points) on 16 vCPUs (AMD EPYC), summing to 69 s.", "r²SCAN single point with band energies, 3 runs (16 atoms, 200 k-points, spin-polarised): from 14 s (bands at 15 k-points) to 31 s (bands at 151 k-points) on 16 vCPUs (AMD EPYC), summing to 62 s.", "r²SCAN single point with Berry-phase polarisation (16 atoms, 120 k-points, spin-polarised): 1.8 min on 4 vCPUs (AMD EPYC).", "r²SCAN single point with Berry-phase polarisation, 6 runs (16 atoms, 120 k-points, spin-polarised): 39 to 53 s each on 16 vCPUs (AMD EPYC), summing to 4.9 min.", "The learned potential PET-OMat, screening of polarisation-switching paths (16 atoms, 6 paths): 31 s on 4 vCPUs (AMD EPYC).", "Together these used 2.9 vCPU-hours."]}}